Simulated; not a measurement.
{"subject": "Diffusion of one B adatom on bare InP(110)", "series": ["Adatoms on bare InP(110), in which the adatom changes", "B adatoms on bare faces of compounds and semiconductors, in which the substrate changes"], "substrate": "The cell has In₃₀P₃₀ and one adatom, in 12.49 × 11.77 Å at 90°, and is 24.3 Å high. The slab was cut from the bulk crystal, with 5 atomic layers and a bare, relaxed back. The lowest 2 are held. Its lattice constants are r²SCAN+rVV10's. The clean slab was relaxed in each semilocal method, also from one random shake, which found nothing lower by over 0.02 eV.", "method": {"r²SCAN+rVV10": "Plane-wave PAW in the DFT code, with a cutoff of 450 eV (the middle of a smooth one), 2 × 2 k-points shifted off Γ, Gaussian smearing of 0.01 eV extrapolated to zero, and a dipole correction. Spin is collinear, with a free moment. Each site and saddle is converged to 0.03 eV/Å on DFT's own forces, and each saddle's DFT curvature along its path is negative or nearly zero, unless a doubt says otherwise. Forces had an SCF tolerance of 1e-6 eV an atom, which is looser than the default. Each energy had the default, and the program's search for lower electronic states.", "rev-vdW-DF2": "Converged in the same way in the same cell, with a cutoff of 420 eV. r²SCAN+rVV10's points didn't give its barriers, so it had a search of its own, from those paths.", "PBEsol": "Converged in the same way in the same cell, with a cutoff of 420 eV. Its points began at r²SCAN+rVV10's, and it had no search of its own for other sites or paths.", "HSE06+D3(BJ)": "Single points on r²SCAN+rVV10's structures, at 420 eV, with the search for lower electronic states. D3 has its published weights, under which its coefficients can jump along a path, so the barriers are HSE06's without it. Only each route's highest saddle was repeated.", "search": "The learned potential PET-MAD-S v1.6.0, corrected to this case's 239 r²SCAN+rVV10 points, proposed the structures. From 17 unlike places it found 5 sites and traced 14 paths between sites. Exchange with the surface's atoms isn't covered. Every energy here is DFT's, but which sites a saddle joins, and the stability of each point in other directions, rest on that corrected potential. Further rounds let routes stop at minima beneath the surface that lie above the lowest site, but DFT converged no lower route, so the sites and routes are the earlier rounds'.", "left_out": "The energies have no zero-point or thermal part, and no spin–orbit coupling. The cell is neutral, and the surface has no defects but those named."}, "known_errors": ["Against 87 measured barriers on flat faces, mostly of metals, r²SCAN+rVV10's median error is 26% (0.08 eV), more often too high than too low, which misses our mark of 20%. Between cases that share an adatom or a substrate and differ by over 0.1 eV, it has the right order in 169 of 186 pairs, with a mean error of 47% of the mean difference. The measurements have errors too, and those of different laboratories sometimes differ severalfold. Only 9 of them aren't on metals (Ge(001), Si(001), TiO2(110), graphene), and there the median error is 31% (0.09 eV), or 26% in PBEsol.", "Against 26 measured adsorption energies of metal atoms, nearly all on metals, r²SCAN+rVV10's median error is 26% (0.53 eV; always guessing the measured median gives 15%), and it binds too strongly in 21. That misses our mark of 10%.", "A harder search from other starts, begun on another potential, was made for 19 random cases of this sort (4 slower ones, on the less symmetric faces above all, had not ended, and may do worse). It changed 1 of 18 barriers by over 0.03 eV (+0.12 eV), and 3 more had a value in only one of the searches. Rearranged structures are only met by chance, and it met one over 0.1 eV below the usual search's lowest in 4 of those cases. In one its lowest site was 0.1 eV (3%) lower.", "Thicker or wider slabs of this sort weren't tried with an adatom."], "meanings": "An adsorption energy is from the clean slab and the free atom, and is negative where the atom binds. A barrier for hopping is the highest saddle on the lowest route that was found from the adatom's lowest site to a copy of it, less that site's energy. A structure counts as rearranged, and not as a site, if an atom of the slab has left its place, or if the adatom lies over 2 Å below where it would touch the slab from above (by covalent radii).", "doubts": ["Some of these results are doubtful; see the notes after them."], "energies_eV": {"barrier for hopping, in the easiest direction": {"r²SCAN+rVV10": 0.532, "rev-vdW-DF2": 0.575, "PBEsol": 0.716, "HSE06": 0.643}, "adsorption energy": {"r²SCAN+rVV10": -3.082, "rev-vdW-DF2": -3.228, "PBEsol": -3.623, "HSE06+D3(BJ)": -3.038}, "adsorption energy in the rearranged structure": {"r²SCAN+rVV10": -4.626}}, "not_found": ["r²SCAN+rVV10 has no barrier for hopping in any other direction, as the paths that were tried lead down into a rearranged structure.", "rev-vdW-DF2 has no barrier for hopping in any other direction, as the paths that were tried lead down into a rearranged structure."], "agreement_between_methods": ["The barrier for hopping spans 0.184 eV among these 4 methods, or 30% of their mean size.", "The adsorption energy spans 0.585 eV among these 4 methods, or 18% of their mean size.", "They agree on the sign of each energy that more than one of them gives."], "routes_in_r²SCAN+rVV10": {"barrier for hopping, in the easiest direction": "The route runs along the [1-10] chains. On the corrected potential the route has 6 moves, of 1.2, 2.0, 1.2, 0.0, 0.8 and 0.0 Å, and advances by (4.2, 0.0) Å. A move of under 0.3 Å is the surface's own rearrangement, such as a dimer's flip."}, "sites_and_saddles_in_r²SCAN+rVV10": {"lowest site": {"nearest_neighbours_A": "1 P at 1.92, 1 P at 1.93, 1 In at 2.24", "height_over_the_clean_slab's_outermost_atom_A": -0.66, "most_displaced_atom_of_the_slab": "P, by 1.10 Å, with its neighbours 1 B at 1.92, 1 In at 2.56, 1 In at 2.60 Å", "adatom's_Bader_charge_e": 0.11, "adatom's_Hirshfeld_moment_muB": 0.02, "cell's_moment_muB": 1.0, "highest_filled_and_lowest_empty_level_at_the_sampled_k_points_from_the_vacuum_eV": {"r²SCAN+rVV10": [-5.09, -4.24], "HSE06+D3(BJ)": [-5.2, -4.06]}, "atoms_around_the_adatom_A": "B 0.00 0.00 0.00; P 0.96 -1.53 0.65; P -0.44 0.08 -1.88; In -0.32 2.14 0.57; In 1.76 -1.22 -1.80; In -2.67 -1.20 -1.64; In -0.64 -3.39 -0.05; P -2.78 -2.33 0.66; P 1.72 3.64 0.72; P 3.72 0.40 -1.66; In -0.48 1.91 -3.69"}, "saddle of the hop in the easiest direction": {"energy_over_the_lowest_site_eV": 0.532, "nearest_neighbours_A": "1 P at 1.91", "height_over_the_clean_slab's_outermost_atom_A": 0.16, "most_displaced_atom_of_the_slab": "In, by 0.59 Å", "adatom's_Bader_charge_e": -0.07, "adatom's_Hirshfeld_moment_muB": 0.37, "cell's_moment_muB": 1.0, "highest_filled_and_lowest_empty_level_at_the_sampled_k_points_from_the_vacuum_eV": {"r²SCAN+rVV10": [-5.1, -4.36], "HSE06+D3(BJ)": [-5.21, -4.15]}, "adatom's_rough_share_of_the_motion_along_the_path": 0.45, "atoms_around_the_adatom_A": "B 0.00 0.00 0.00; P 0.00 -1.88 -0.33; In 1.80 2.06 -0.55; In -1.81 2.06 -0.55; In 0.00 -0.75 -2.76; P -2.10 0.61 -2.63; P 2.10 0.62 -2.63; P 0.00 3.76 -0.12; In 2.20 -3.24 -0.82; In -2.21 -3.24 -0.83"}, "other site 1": {"energy_over_the_lowest_site_eV": 0.036, "nearest_neighbours_A": "1 P at 1.89, 1 P at 1.92, 1 In at 2.23", "height_over_the_clean_slab's_outermost_atom_A": -0.66, "most_displaced_atom_of_the_slab": "P, by 1.25 Å, with its neighbours 1 B at 1.89, 1 In at 2.57, 1 In at 2.64 Å", "adatom's_Bader_charge_e": 0.13, "adatom's_Hirshfeld_moment_muB": 0.04, "cell's_moment_muB": 1.0, "highest_filled_and_lowest_empty_level_at_the_sampled_k_points_from_the_vacuum_eV": {"r²SCAN+rVV10": [-4.95, -4.47]}, "atoms_around_the_adatom_A": "B 0.00 0.00 0.00; P 0.86 -1.48 0.80; P -0.36 -0.02 -1.88; In -0.29 2.15 0.54; In 1.87 -1.38 -1.63; In -2.62 -1.23 -1.65; In -0.64 -3.38 -0.04; P -2.79 -2.34 0.66; P 3.74 0.38 -1.64; P 1.76 3.64 0.72; In -0.44 1.84 -3.67"}, "rearranged structure": {"energy_over_the_lowest_site_eV": -1.544, "nearest_neighbours_A": "1 P at 1.92, 2 P at 1.96", "height_over_the_clean_slab's_outermost_atom_A": -1.0, "most_displaced_atom_of_the_slab": "In, by 2.69 Å, with its neighbours 1 P at 2.78, 1 P at 2.79 Å", "adatom's_Bader_charge_e": 0.47, "adatom's_Hirshfeld_moment_muB": 0.26, "cell's_moment_muB": 1.0, "highest_filled_and_lowest_empty_level_at_the_sampled_k_points_from_the_vacuum_eV": {"r²SCAN+rVV10": [-4.08, -3.61]}, "atoms_around_the_adatom_A": "B 0.00 0.00 0.00; P 0.00 -1.51 -1.19; P -1.58 0.97 0.63; P 1.59 0.97 0.63; In 0.00 1.01 2.92; In 0.00 -0.20 -3.37; In -2.02 2.69 -1.27; In 2.02 2.69 -1.27; In 2.04 -3.09 -1.21; In -2.04 -3.09 -1.21; In -4.07 0.12 0.40; In 4.07 0.12 0.40"}}, "in_the_other_searches": {"rev-vdW-DF2": {"lowest site": {"nearest_neighbours_A": "2 P at 1.92, 1 In at 2.25", "size_of_the_adatom's_moment_muB": 0.03}, "saddle of the easiest hop": {"nearest_neighbours_A": "1 P at 1.90", "size_of_the_adatom's_moment_muB": 0.31}}}, "clean_surface": {"band_edges_on_a_Γ_centred_2x2_mesh_from_the_vacuum_eV": {"r²SCAN+rVV10": [-5.41, -4.07], "HSE06+D3(BJ)": [-5.6, -3.91]}, "the_same_at_the_k_points_of_the_adatom's_runs,_which_can_miss_the_edges": {"r²SCAN+rVV10": [-5.66, -3.79], "HSE06+D3(BJ)": [-5.86, -3.61]}}, "free_atom": {"moment_muB": {"r²SCAN+rVV10": 1.0, "rev-vdW-DF2": 1.0, "PBEsol": 1.0, "HSE06+D3(BJ)": 1.0}}, "notes_on_the_results": {"doubts": ["r²SCAN+rVV10 converged on a lower saddle than the one given, which the search's last paths don't include, so it may have missed a lower route.", "r²SCAN+rVV10 converged on a lower minimum than the one given, which the search's last paths don't include, so it may have missed a lower site.", "rev-vdW-DF2 converged on a lower minimum than the one given, which the search's last paths don't include, so it may have missed a lower site.", "The search met a structure in which the atom has gone beneath the surface, or displaced or reacted with its atoms, and which is 1.54 eV lower in r²SCAN+rVV10 and 1.73 eV lower in rev-vdW-DF2. So any barriers are those of a metastable adatom, and the barrier to that structure, which wasn't calculated, may be lower.", "In r²SCAN+rVV10 and rev-vdW-DF2 a path between sites that is lower than the hop leads down into a rearranged structure, on the corrected potential. It wasn't counted as a hop, so the atom may well sink or react before it hops, and no rates are given."]}, "run_times": ["r²SCAN+rVV10 relaxation of a clean slab (60 atoms): 77 s on 16 vCPUs (AMD EPYC).", "search for sites and paths on the learned potential PET-MAD-S v1.6.0 (61 atoms): 382 s on 8 vCPUs (Intel Xeon).", "r²SCAN+rVV10 single points that steer the search in the DFT code, 48 runs (61 atoms): 10 to 25 s each on one H100.", "search for sites and paths on the learned potential PET-MAD-S v1.6.0, corrected to the DFT points so far, 8 runs (61 atoms): 297 to 6,881 s each on 8 vCPUs (AMD EPYC, Intel Xeon).", "r²SCAN+rVV10 points that settle a minimum, and its search for lower states, in the DFT code, 7 runs (61 atoms): 30 to 74 s each on one H100.", "r²SCAN+rVV10 points that settle a saddle, and its search for lower states, in the DFT code, 18 runs (61 atoms): 31 to 95 s each on one H100.", "search for sites and paths on the learned potential PET-MAD-S v1.6.0, corrected to the DFT points so far, 13 runs (61 atoms): 434 to 4,797 s each on 16 vCPUs (AMD EPYC, Intel Xeon).", "r²SCAN+rVV10 single point of a clean slab, with the search for lower states, in the DFT code (60 atoms): 274 s on 16 vCPUs (Intel Xeon).", "r²SCAN+rVV10 states of a free atom in the DFT code (1 atoms): 117 s on 8 vCPUs (AMD EPYC).", "r²SCAN+rVV10 single point of a clean slab, for its band edges, in the DFT code (60 atoms): 9 s on one H200.", "rev-vdW-DF2 relaxation of a clean slab, 2 runs (60 atoms): 17 to 62 s each on 16 vCPUs (AMD EPYC).", "rev-vdW-DF2 single point of a clean slab, with the search for lower states, in the DFT code (60 atoms): 73 s on 16 vCPUs (AMD EPYC).", "rev-vdW-DF2 states of a free atom in the DFT code (1 atoms): 83 s on 8 vCPUs (AMD EPYC).", "rev-vdW-DF2 points that settle a minimum, and its search for lower states, in the DFT code, 6 runs (61 atoms): 33 to 72 s each on one H100.", "rev-vdW-DF2 points that settle a saddle, and its search for lower states, in the DFT code, 8 runs (61 atoms): 25 to 128 s each on one H100.", "rev-vdW-DF2 single points that steer the search in the DFT code, 20 runs (61 atoms): 10 to 18 s each on one H100.", "PBEsol relaxation of a clean slab, 2 runs (60 atoms): 11 to 44 s each on 16 vCPUs (AMD EPYC).", "PBEsol single point of a clean slab, with the search for lower states, in the DFT code (60 atoms): 38 s on 16 vCPUs (AMD EPYC).", "PBEsol states of a free atom in the DFT code (1 atoms): 43 s on 8 vCPUs (AMD EPYC).", "PBEsol points that settle a minimum, and its search for lower states, in the DFT code, 3 runs (61 atoms): 25 to 38 s each on one H100.", "PBEsol points that settle a saddle, and its search for lower states, in the DFT code, 2 runs (61 atoms): 24 to 36 s each on one H100.", "HSE06+D3(BJ) single point of a clean slab, with the search for lower states, in the DFT code (60 atoms): 29 s on one H200.", "HSE06+D3(BJ) states of a free atom in the DFT code (1 atoms): 96 s on 8 vCPUs (AMD EPYC).", "HSE06+D3(BJ) single point of a clean slab, for its band edges, in the DFT code (60 atoms): 9 s on one H200.", "HSE06+D3(BJ) single points, with the search for lower states, in the DFT code (61 atoms): 56 s on one H100."]}